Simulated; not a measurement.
{"formula": "Hf4C2TeS", "space_group": "P-6m2", "property": "plasma frequency and Fermi velocity", "method": {"name": "r²SCAN", "program": "The DFT code and BoltzTraP2 26.3.1", "known_error": "In our tests on 28 metals, its plasma frequencies missed the measured ones by 13% in the median and were mostly too high, most of all in the magnets Fe and FeSn, at 1.7 and 2.6 times the measured."}, "notes": ["BoltzTraP2 interpolated the bands from 375 irreducible k-points. The sums over the Fermi surface are at 300 K, without spin–orbit coupling. The plasma frequency is Drude's, unscreened. All electrons are taken to have one mean free path λ, which isn't calculated. Correlations that make electrons heavier are left out."], "values": {"plasma_frequency_eV": 3.06, "rms_fermi_velocity_1e5_m_per_s": 5.75, "resistivity_times_mean_free_path_1e-16_ohm_m2": 32.5, "lowest_plasma_frequency_eV": 2.32, "highest_plasma_frequency_eV": 3.37, "resistivity_times_mean_free_path_along_best_axis_1e-16_ohm_m2": 26.5, "resistivity_times_mean_free_path_along_worst_axis_1e-16_ohm_m2": 59.5}, "structure": {"cell": {"a": 3.45, "c": 12.562}, "sites": [["Hf", "2g", 0, 0, 0.3569], ["Hf", "2h", "1/3", "2/3", 0.1707], ["C", "2i", "2/3", "1/3", 0.2649], ["Te", "1a", 0, 0, 0], ["S", "1d", "1/3", "2/3", 0.5]], "relaxed_in": "r²SCAN", "starting_structure": "a calculated one from the Open Quantum Materials Database"}, "ground_state": {"method": "r²SCAN", "program": "dft", "energy_above_hull_meV_per_atom": 26, "magnetic_order": "none"}, "notes_on_the_results": {"notes": ["The plasma frequency is 3.37 eV in the ab plane and 2.32 along c, with a root mean square of 3.06. On their own k-mesh, these sums have 0.18 states per eV and atom at the Fermi level.", "The resistivity times λ is 26.5 × 10⁻¹⁶ Ω m² in the ab plane and 59.5 along c, with a harmonic mean of 32.5."]}, "run_times": {"this_property": ["r²SCAN single point with band energies, 2 runs (8 atoms, 576 k-points): 27 s (bands at 72 k-points) and 39 s (bands at 160 k-points) on 4 vCPUs (AMD EPYC).", "r²SCAN single point with band energies, 3 runs (8 atoms, 576 k-points): from 20 s (bands at 320 k-points) to 23 s (bands at 375 k-points) on 16 vCPUs (AMD EPYC), summing to 64 s.", "BoltzTraP2, band interpolation and Boltzmann transport, 3 runs (8 atoms, 7 bands): from 7 s (72 irreducible k-points) to 7 s (375 irreducible k-points) on 4 vCPUs (AMD EPYC), summing to 21 s.", "Together these used 23 vCPU-minutes."]}}